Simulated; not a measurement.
{"formula": "Mg3Fe2O5", "space_group": "P-1", "property": "orbital make-up of the electronic states", "method": {"name": "r²SCAN+U (U = 2.5 eV on Fe), with Löwdin's projections of the states", "program": "our DFT code", "known_error": "In our tests on eleven compounds of Cr to Ni, VASP's U, which acts on other orbitals than our DFT code's, gave the d states 1 to 9 points more of the valence edge, in one made the lowest empty state another band's, and moved the d states' centre up by up to 0.4 eV and the anion's p down by up to 0.6 in the five where those were compared, while another choice of orbitals often changes a share by 10 to 60% of itself."}, "notes": ["Our DFT code projects the states on free atoms' orbitals, made orthogonal by Löwdin's method, and our own script averages over energy, so counts and shares are approximate.", "A shell's centre is the mean energy of the middle 80% of its filled states, over all its element's atoms, and its marks are the means around their 10% and 90% points. Its count includes its share of the bonds, so a formally empty shell has one too.", "What a shell has below the lowest energy that is counted, as in the 2s bands of N, O and F, is left out, so its count can be short.", "Energies are from the valence-band top, and states are counted down to −12 eV. A shell may have gaps between its marks, so its centre is a mean and needn't be a level. Weight in a distant band can pull a mark far out, and the centre too.", "The U lowers the filled states of the shell that it acts on and raises the empty ones, so these figures depend on its size.", "The shares of the highest filled and the lowest empty state are means over any states that are degenerate with them. Those within 0.3 eV can differ, since a flatter band nearby can outweigh that state.", "The rest of the states lies in shells that aren't named, such as most elements' outer s, or in no orbital, as between the atoms. At the lowest empty state it is so large that the named shells are a poor description. Most metals' empty p shells aren't projected on, so their neighbours' counts and shares take in part of that weight.", "The remaining notes are on the crystal's structure and ground state.", "The crystal's structure is within 0.1 Å of space group C2/m.", "In our tests on oxides, the gap in r²SCAN with a U missed measured ones by 0.5 eV on average, and was about as often too wide as too narrow.", "r²SCAN+U can choose the wrong magnetic order, or give one to a crystal that really has none."], "caution": "The crystal's structure or ground state is in some doubt; see the notes after the results.", "structure": {"cell": {"a": 4.204, "b": 5.233, "c": 5.254, "alpha": 80.08, "beta": 65.77, "gamma": 66.64}, "sites": [["Mg", "1a", 0, 0, 0], ["Mg", "2i", 0.2025, 0.3952, 0.1967], ["Fe", "2i", 0.4016, 0.7956, 0.4025], ["O", "1d", 0.5, 0, 0], ["O", "2i", 0.0914, 0.2129, 0.6031], ["O", "2i", 0.2897, 0.6112, 0.8141]], "relaxed_in": "r²SCAN+U (U = 2.5 eV on Fe)", "starting_structure": "a calculated one from the Materials Project"}, "values": {"filled_shells": {"Fe 3d": {"electrons_per_atom": 6.2, "centre_eV": -3.64, "lower_mark_eV": -6.3, "upper_mark_eV": -0.6}, "O 2p": {"electrons_per_atom": 5.4, "centre_eV": -4.22, "lower_mark_eV": -6.4, "upper_mark_eV": -2.1}}, "shares_within_0.3_eV_of_the_valence_band_top_percent": {"Fe 3d": 88, "O 2p": 11, "the rest": 1}, "shares_within_0.3_eV_of_the_conduction_band_bottom_percent": {"Fe 3d": 88, "O 2p": 5, "the rest": 7}, "shares_of_the_highest_filled_state_percent": {"Fe 3d": 86, "O 2p": 13, "the rest": 1}, "shares_of_the_lowest_empty_state_percent": {"Fe 3d": 3, "O 2p": 1, "the rest": 95}}, "ground_state": {"method": "r²SCAN+U", "program": "our DFT code", "energy_above_hull_meV_per_atom": 16, "magnetic_order": "antiferromagnetic"}, "notes_on_the_results": {"notes": ["The remaining notes are on the crystal's structure and ground state.", "Learned potentials relaxed some other structures of this formula and put them higher, and DFT didn't calculate them, so one may still be lower.", "The lowest calculated mixture of competing phases rests on the fitted energy of Fe, with which that metal's compounds are usually off by 0.1 eV for each of its atoms, and seldom by over 0.3. Alloys and other metal-rich compounds of Fe are left out in r²SCAN+U, and one of them might lower the mixture.", "The electrons with a U may settle in several states, and this is the lowest that a search found in this cell."]}, "run_times": {"this_property": ["Our DFT code, r²SCAN+U single point with density of states (20 atoms, 100 k-points, 1,056-point k-mesh for the density of states, spin-polarised): 78 s on 16 vCPUs (AMD EPYC)."]}}